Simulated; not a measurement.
{"formula": "AgCuAl2Se4", "space_group": "I-42m", "property": "point defect", "of": {"defect": "Cu on Ag's site"}, "method": {"name": "HSE06 supercell at one k-point, with the atoms held where r²SCAN left them after a search in PBEsol, and corrected for its size", "program": "VASP 6.6.1, with our DFT code for the band gap and the permittivities, and pydefect 0.10.1 for the correction", "known_error": "This sort of defect wasn't checked systematically, but donors' levels deeper than 0.1 eV were 0.3 eV from measured ones on average, and anion vacancies' 0.5 eV."}, "notes": ["Charges from +2 to −2 were calculated, in a supercell of 48 atoms whose images lie 10.6 Å apart. There, at one mean-value k-point, away from Γ, VASP relaxed 14 defect structures with PBEsol, and then, with r²SCAN, the best at each charge that the defect held. A relaxation stops, often at its first step in the second functional, once it is predicted to gain under 4 meV more in the first or 8 meV in the second, and that gain is counted. One that runs out of steps may have up to 50 meV left. The size correction (after Kumagai and Oba) uses a static permittivity of 8.3 to 8.9 by axis.", "VASP then ran HSE06 on one of the defect's structures and on the perfect cell, with the atoms held. Those are the states that were stable in r²SCAN or might become so, with any other spin that lay lowest in PBEsol but that neither of the two could hold, and the hybrid hasn't tested any other charge. The valence-band top is the perfect cell's highest level, moved by r²SCAN's step from its k-point to the true top, and the gap of 1.7 eV is HSE06's by our DFT code.", "Where Cu has a partly filled d or f shell, its levels are less sure, since its structures and spins come from semilocal functionals, and a hybrid too can misplace such a shell.", "An electron that might trap itself beside it wasn't sought. Only the nearest neighbours are listed, so longer bonds may be left out.", "The remaining notes are on the crystal's structure and ground state.", "r²SCAN puts Cu's and Ag's filled d levels too high, so such a compound's gap is typically 0.6 to 1.1 eV too narrow, and can close."], "values": {"host_band_gap_eV": 1.75, "stable_charges": [0], "transition_levels": []}, "structure": {"cell": {"a": 5.595, "c": 11.775}, "sites": [["Ag", "2a", 0, 0, 0], ["Cu", "2b", 0, 0, 0.5], ["Al", "4d", 0, 0.5, 0.25], ["Se", "8i", 0.2346, 0.2346, 0.368]], "relaxed_in": "r²SCAN", "starting_structure": "a calculated one from the Alexandria database"}, "ground_state": {"method": "r²SCAN", "program": "our DFT code", "energy_above_hull_meV_per_atom": 34, "magnetic_order": "none"}, "notes_on_the_results": {"notes": ["The defect is neutral at every Fermi level, with no level found in the gap. No positive state was found to be stable in the gap. No negative state was found to be stable in the gap.", "Counting from the valence-band top, the study from r²SCAN's energies, in the same gap, has no level in the gap.", "At a charge of 0, it has 4 Se at 2.45 Å, where Ag had 4 Se at 2.61 Å."]}, "run_times": {"this_property": ["Our DFT code, r²SCAN single point (8 atoms, 75 k-points): 11 s on 4 vCPUs (Intel Xeon Platinum 8488C).", "Our DFT code, HSE06 single point (8 atoms, 75 k-points): 35 s on 16 vCPUs (Intel Xeon).", "Our DFT code, r²SCAN single point with band energies (8 atoms, 147 k-points, bands at 4 k-points): 12 s on 4 vCPUs (Intel Xeon).", "Our DFT code, r²SCAN DFPT Γ-point phonons, permittivity and Born charges with their ground state (8 atoms, 147 k-points, 8×8×8 k-mesh for the density and further k-points of its own for the field's response): 3.2 min on 4 vCPUs (Intel Xeon 6975P-C).", "pydefect, finite-size charge corrections, 11 runs: 2 to 3 s each on 4 vCPUs (Intel Xeon), summing to 32 s.", "Its runs, timed or not, include those on the perfect crystal, and the semilocal search for the defect's structures."]}}